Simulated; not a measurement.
{"formula": "Ti3Ru2", "space_group": "P4/mmm", "property": "Mössbauer parameters", "of": {"nucleus": "99Ru"}, "method": {"name": "r²SCAN", "program": "dft", "known_error": "In our tests its isomer shifts missed 11 measured ones by 0.06 mm/s on average, of a range of 1.9."}, "notes": ["The parameters are for atoms at rest. Velocities are for the γ ray of 89.4 keV. The coupling is eQVzz, for the excited level's tabulated quadrupole moment Q of +231 mb (Stone, IAEA, INDC(NDS)-0833, 2021). A site's number counts its element's sites in the structure's order.", "The isomer shift is against Ru metal, from the density at the nucleus by a straight line that is fitted to the measured shifts of 11 sites. Four of those are complex ions, which we calculated in salts of our own choice. We haven't compared this nucleus's calculated couplings with measured ones."], "caution": "The crystal's structure or ground state is in some doubt; see the notes after the results.", "values": {"sites": {"Ru1": {"isomer_shift_mm_per_s": 0.03, "quadrupole_coupling_mm_per_s": 0.0, "Vzz_1e21_V_per_m2": 0.034, "asymmetry": 0, "Vzz_axis": "along c"}, "Ru2": {"isomer_shift_mm_per_s": 0.05, "quadrupole_coupling_mm_per_s": -0.02, "Vzz_1e21_V_per_m2": -0.3, "asymmetry": 0, "Vzz_axis": "along c"}}, "mean_isomer_shift_mm_per_s": 0.04}, "structure": {"cell": {"a": 3.066, "c": 15.89}, "sites": [["Ti", "1a", 0, 0, 0], ["Ti", "1d", 0.5, 0.5, 0.5], ["Ti", "2g", 0, 0, 0.1932], ["Ti", "2g", 0, 0, 0.3845], ["Ru", "2h", 0.5, 0.5, 0.0964], ["Ru", "2h", 0.5, 0.5, 0.2901]], "relaxed_in": "r²SCAN", "starting_structure": "a calculated one from the Alexandria database"}, "ground_state": {"method": "r²SCAN", "program": "dft", "energy_above_hull_meV_per_atom": 25, "magnetic_order": "none"}, "notes_on_the_results": {"notes": ["By Löwdin's projections, Ru1's d orbitals hold 7.43 electrons, and dxy + dx²−y² − (dxz + dyz)/2 − dz² is −0.01, with z along the axis of Vzz; Ru2's d orbitals hold 7.45 electrons, and dxy + dx²−y² − (dxz + dyz)/2 − dz² is −0.01, with z along the axis of Vzz. These counts move charge from anions to cations, so they compare only between sites with like neighbours, and to about 0.03 electron. A positive imbalance makes Vzz more positive, but uneven p orbitals, which aren't counted, often outweigh it.", "The remaining notes are on the crystal's structure and ground state.", "The crystal lies 25 meV per atom above another structure of this formula, one from our own calculations in space group I4/mmm."]}, "run_times": {"this_property": ["r²SCAN single point with electric field gradients, 2 runs (10 atoms): 13 s (2,646 k-points) and 13 s (1,350 k-points) on 16 vCPUs (AMD EPYC).", "r²SCAN single point (10 atoms, 576 k-points): 30 s on 4 vCPUs (AMD EPYC).", "Together these used 8.9 vCPU-minutes."]}}